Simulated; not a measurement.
{"formula": "CsTl2AgBr4", "space_group": "Cmcm", "property": "electric field gradients and quadrupole couplings", "method": {"name": "r²SCAN+rVV10", "program": "dft", "known_error": "In our tests on 74 crystals, 83 quadrupole couplings of various elements lay typically 10% from the measured ones, and within 25% four times in five, though small ones can be far off."}, "notes": ["The gradients are for atoms at rest. Vzz is the tensor's principal value of largest size. A coupling is the size of eQVzz/h, for the isotope's tabulated quadrupole moment Q (Stone, IAEA, INDC(NDS)-0833, 2021). A site's number counts its element's sites in the structure's order.", "Spin–orbit coupling is left out, which can move the gradients at and beside Tl. In our tests it moved some heavy elements' by next to nothing, and Bi's in Bi₂Se₃ by over half.", "We haven't compared a gradient at Tl with measurement, so the known error doesn't cover it.", "The remaining notes are on the crystal's structure and ground state.", "r²SCAN+rVV10 puts Cu's and Ag's filled d levels too high, so such a compound's gap is typically 1 to 2 eV too narrow, and can close.", "With spin–orbit coupling a gap in r²SCAN+rVV10 is usually too narrow, so it needn't be nearer the real one than the gap without."], "values": {"sites": {"Cs": {"Vzz_1e21_V_per_m2": -0.71, "asymmetry": 0.77, "isotope": "133Cs", "quadrupole_coupling_size_MHz": 0.059, "highest_NQR_line_MHz": 0.012}, "Tl": {"Vzz_1e21_V_per_m2": 1.94, "asymmetry": 0.44}, "Ag": {"Vzz_1e21_V_per_m2": -0.55, "asymmetry": 0.72}, "Br1": {"Vzz_1e21_V_per_m2": -6.31, "asymmetry": 0.08, "Vzz_axis": "at 88° to its shortest bond (to Tl)", "isotope": "79Br", "quadrupole_coupling_size_MHz": 47.1, "highest_NQR_line_MHz": 23.6}, "Br2": {"Vzz_1e21_V_per_m2": 13.4, "asymmetry": 0.51, "Vzz_axis": "along a", "isotope": "79Br", "quadrupole_coupling_size_MHz": 99.9, "highest_NQR_line_MHz": 52.0}, "Br3": {"Vzz_1e21_V_per_m2": 13.9, "asymmetry": 0.17, "Vzz_axis": "towards a neighbouring Ag", "isotope": "79Br", "quadrupole_coupling_size_MHz": 104, "highest_NQR_line_MHz": 52.1}}}, "structure": {"cell": {"a": 4.581, "b": 15.794, "c": 16.082}, "sites": [["Cs", "4c", 0, 0.1078, 0.25], ["Tl", "8f", 0, 0.3676, 0.0523], ["Ag", "4c", 0, 0.8395, 0.25], ["Br", "4a", 0, 0, 0], ["Br", "4c", 0, 0.4321, 0.25], ["Br", "8f", 0, 0.2719, 0.6232]], "relaxed_in": "r²SCAN+rVV10", "starting_structure": "a calculated one from the Alexandria database"}, "ground_state": {"method": "r²SCAN+rVV10", "program": "dft", "energy_above_hull_meV_per_atom": 41, "magnetic_order": "none"}, "notes_on_the_results": {"notes": ["By Löwdin's projections, Br1's p orbital along the axis of Vzz holds 1.89 electrons, and the two across it 1.76 each on average; Br2's p orbital along the axis of Vzz holds 1.78 electrons, and the two across it 1.83 each on average; Br3's p orbital along the axis of Vzz holds 1.76 electrons, and the two across it 1.83 each on average. These counts move charge from anions to cations, so they compare only between sites with like neighbours, and to about 0.03 electron. In our tests an imbalance of under 0.2 electron followed the gradient poorly."]}, "run_times": {"this_property": ["r²SCAN+rVV10 single point with electric field gradients (16 atoms, 80 k-points): 15 s on 16 vCPUs (Intel Xeon).", "r²SCAN+rVV10 single point (16 atoms, 80 k-points): 17 s on 16 vCPUs (Intel Xeon).", "Together these used 8.5 vCPU-minutes."]}}